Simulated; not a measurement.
{"formula": "Pt2GaSi2", "space_group": "P6_3/mmc", "property": "electric field gradients and quadrupole couplings", "method": {"name": "r²SCAN", "program": "dft", "known_error": "These runs use's own PAW data, which differ from the ground state's."}, "notes": ["The gradients are for atoms at rest. Vzz is the tensor's principal value of largest size. A coupling is the size of eQVzz/h, for the isotope's tabulated quadrupole moment Q (Stone, IAEA, INDC(NDS)-0833, 2021).", "Spin–orbit coupling is left out, which can move the gradients at and beside Pt. In our tests it moved some heavy elements' by next to nothing, and Bi's in Bi₂Se₃ by over half.", "We haven't compared a gradient at Pt with measurement, so the known error doesn't cover it."], "caution": "Some of these results are doubtful; see the notes after them.", "values": {"sites": {"Pt": {"Vzz_1e21_V_per_m2": -15.7, "asymmetry": 0.0, "Vzz_axis": "along c (towards a neighbouring Si)"}, "Ga": {"Vzz_1e21_V_per_m2": 5.93, "asymmetry": 0.0, "isotope": "69Ga", "quadrupole_coupling_size_MHz": 24.5, "highest_NQR_line_MHz": 12.3}, "Si": {"Vzz_1e21_V_per_m2": -1.0, "asymmetry": 0.0}}}, "structure": {"cell": {"a": 3.919, "c": 12.241}, "sites": [["Pt", "4f", "1/3", "2/3", 0.1343], ["Ga", "2b", 0, 0, 0.25], ["Si", "4f", "1/3", "2/3", 0.564]], "relaxed_in": "r²SCAN", "starting_structure": "a calculated one, made by putting other elements into a structure from the Materials Project or the Crystallography Open Database and relaxing it with the learned potential PET-OMat"}, "ground_state": {"method": "r²SCAN", "program": "dft", "energy_above_hull_meV_per_atom": 0, "magnetic_order": "none"}, "notes_on_the_results": {"notes": ["By Löwdin's projections in the DFT code, Pt's d orbitals hold 8.91 electrons, and dxy + dx²−y² − (dxz + dyz)/2 − dz² is +0.06, with z along the axis of Vzz. These counts move charge from anions to cations, so they compare only between sites with like neighbours, and to about 0.03 electron. A positive imbalance makes Vzz more positive, but uneven p orbitals, which aren't counted, often outweigh it.", "The gradient at Pt is what is left of large parts that cancel.", "At Ga and Si, a coarser mesh of k-points may change the gradient by up to a quarter, or by 0.04 × 10²¹ V/m² where it is small."]}, "run_times": {"this_property": ["r²SCAN single point with electric field gradients (10 atoms, 3,087 k-points): 70 s on 4 vCPUs (Intel Xeon).", "r²SCAN single point with electric field gradients on a coarser k-mesh as a check (10 atoms, 1,536 k-points): 28 s on 4 vCPUs (Intel Xeon).", "r²SCAN single point (10 atoms, 676 k-points): 16 s on 4 vCPUs (AMD EPYC).", "Together these used 7.6 vCPU-minutes."]}}